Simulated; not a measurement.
{"formula": "AgZnCrF6", "space_group": "P-31c", "property": "magnetocrystalline anisotropy and orbital moments", "method": {"name": "r²SCAN with spin–orbit coupling, in the projected form, by second variation", "program": "dft", "known_error": "On insulators with first-row d³ or high-spin d⁵ ions in our tests, it missed the measured anisotropy by up to 0.35 meV per magnetic atom. On eight of those in the DFT code, second variation missed by up to 0.13 meV, which was half of that crystal's measured value, and gave the wrong sign for one with a tiny anisotropy. r²SCAN has no unique form for spins that can tilt. On 60 random magnets with small cells, in the DFT code but with older PAW data and coarser k-meshes, the spin–orbit part in its multicollinear form, which we trust less, differed from the projected form's by a median of 21%, and had the other sign for 6. In the projected form, second variation came within 10% of self-consistent runs for 56 of the 58 of those that had both."}, "notes": ["These values belong to the calculated collinear order, which may well not be the real one, and another order would have others.", "The anisotropy is for 0 K, and includes the dipolar energy. We haven't tested the orbital moments against measurements.", "The remaining notes are on the crystal's structure and ground state.", "In our tests on five chlorides and bromides, the gap in r²SCAN with a U was up to 1.5 eV too narrow. We have tested no fluoride, whose gap may be several eV too narrow.", "r²SCAN+U can choose the wrong magnetic order, or give one to a crystal that really has none."], "caution": "Some of these results are doubtful; see the notes after them.", "values": {"anisotropy_constant_MJ_per_m3": 0.036, "anisotropy_energy_meV_per_magnetic_atom": 0.028, "easy_axis": "c", "direction_is_clear_of_the_known_error": false, "spin_magnetisation_T": 0.28, "orbital_moments_μB": {"spins along c": {"Cr": -0.026}, "spins along [1 −1 0]": {"Cr": -0.025}}}, "structure": {"cell": {"a": 5.269, "c": 10.246}, "sites": [["Ag", "2b", 0, 0, 0], ["Zn", "2c", "1/3", "2/3", 0.25], ["Cr", "2d", "2/3", "1/3", 0.25], ["F", "12i", 0.0166, 0.3766, 0.647]], "relaxed_in": "r²SCAN+U (U = 1 eV on Cr)", "starting_structure": "a calculated one from the Alexandria database"}, "ground_state": {"method": "r²SCAN+U", "program": "dft", "energy_above_hull_meV_per_atom": 23, "magnetic_order": "ferromagnetic", "kind_of_order_is_decided_in_this_method": false}, "notes_on_the_results": {"notes": ["Spin–orbit coupling is added to the collinear state by second variation. In r²SCAN the spin moments within atomic spheres are Cr 2.41 μB. This calculation leaves out the U, so its moments and gap differ from the ground state's. Without spin–orbit coupling, and on a rough k-mesh, the gap is about 3.0 eV.", "The easy axis comes out as c. Spins at right angles to it, along [1 −1 0], cost 0.0277 meV per magnetic atom more, so K = 0.0361 MJ/m³. K is less than semilocal functionals usually miss by in an insulator, so which direction is easier isn't settled.", "In meV per magnetic atom, the energy along [1 −1 0] less that along c is made of +0.0319 from spin–orbit coupling in second variation and −0.0041 from the dipolar fields between the atoms (without a sample's shape). Half the change in each element's spin–orbit energy is Ag −0.0010, Zn +0.0002, Cr +0.0311, F +0.0017. That splits what two elements cause together equally between them, and would add up to the first part if second order were exact.", "Orbital moments are means over a site's atoms, projected on orthogonalised (Löwdin) atomic orbitals, in second variation, and positive where parallel to the atom's spin.", "The anisotropy field 2|K|/M would be 0.320 T and the hardness 0.75, but no field, magnetic hardness or energy product is given as a value, since K's sign isn't settled.", "The dipolar part is summed over the spin density of the run without spin–orbit coupling. It leaves out each atom's field on itself, taking an atom to be all the points that lie nearest to it. With touching spheres as the atoms, it would be −0.0008 meV per magnetic atom, in place of −0.0041.", "In its projected form, r²SCAN sees the spin density only along the direction that is being tested, so a tilt of the spins away from that direction has no exchange field.", "The finest k-mesh has 384 points, with a smearing of 0.05 eV. The directions are compared by their free energies at that smearing. The PAW data and the cutoff, of 627 eV, are the defaults of the DFT code.", "The remaining notes are on the crystal's structure and ground state.", "The magnetic order is undecided, since the lowest states are too close to rank with confidence.", "The gap depends on the order: in r²SCAN+U and on the same k-points, another state, with opposed spins and no net moment, has a gap that is 0.10 eV wider."]}, "run_times": {"this_property": ["r²SCAN single point (18 atoms, 48 k-points, spin-polarised): 21 s on 4 vCPUs (Intel Xeon).", "NumPy and SciPy, dipolar sum over the spin density: 22 s on 4 vCPUs (Intel Xeon).", "r²SCAN single point with force-theorem magnetic anisotropy, continued from the converged state (18 atoms, 48 k-points, 384-point k-mesh for the non-self-consistent bands, spin-polarised): 2.5 min on 4 vCPUs (Intel Xeon).", "Together these used 13 vCPU-minutes."]}}